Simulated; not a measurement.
{"formula": "MoMnCo2", "space_group": "P4/mmm", "property": "magnetic ground state among collinear orders", "method": {"name": "r²SCAN", "program": "dft", "known_error": "On metals of V to Ni other than oxides and halides in our tests, it told rightly whether a magnet has a net moment or is an antiferromagnet in 82 of 96, made strong magnets' net moments 14% too large on average, and gave moments to 13 of 22 that have no magnetic order. Its competing phases and elements may have used any of our builds. Put on one zero, their energies agreed within 0.13 meV per atom in nine of ten, but about one magnetic run in fifty ended in another state."}, "notes": ["The moments are spins alone, and a site's is that within a sphere whose radius is about 0.4 of its atom's shortest bond.", "The polarisation is averaged over about 0.1 eV.", "Moments that are too large can reverse the polarisation's sign, as they do in iron.", "r²SCAN puts the magnetic metals Cr, Fe and Co too low in energy beside many of their compounds, so one that has been made can seem unstable, most of all where that element is among its competing phases.", "In our tests r²SCAN made most magnetic metals' net moments too large, a few by over half. A weak moment can be several times too large, and even a large one may not be real."], "caution": "Some of these results are doubtful; see the notes after them.", "structure": {"cell": {"a": 4.21, "c": 2.881}, "sites": [["Mo", "1a", 0, 0, 0], ["Mn", "1c", 0.5, 0.5, 0], ["Co", "2e", 0, 0.5, 0.5]], "relaxed_in": "r²SCAN", "starting_structure": "a calculated one from the Alexandria database"}, "values": {"magnetic_order": "ferromagnetic", "kind_of_order_is_decided_in_this_method": true, "net_moment_μB_per_formula_unit": 6.82, "magnetisation_T": 1.56, "site_moments_μB": {"Mo": 0.25, "Mn": 3.52, "Co": 1.6}, "spin_polarisation_at_fermi_level_percent": 71, "list_of_orders": [{"order": "parallel spins", "energy_meV_per_magnetic_atom": 0}, {"order": "spins opposed in 1/4 of the Co–Mn pairs at 2.56 Å, none of the Mn–Mn pairs at 2.94 Å and 1/3 of the Co–Co pairs at 2.95 Å", "energy_meV_per_magnetic_atom": 87}, {"order": "spins opposed in half of the Co–Mn pairs at 2.56 Å, all of the Mn–Mn pairs at 2.94 Å and 2/3 of the Co–Co pairs at 2.95 Å", "energy_meV_per_magnetic_atom": 179}, {"order": "Co opposed to Mn (spins opposed in all of the Co–Mn pairs at 2.56 Å, none of the Mn–Mn pairs at 2.94 Å and none of the Co–Co pairs at 2.95 Å)", "energy_meV_per_magnetic_atom": 336}]}, "ground_state": {"method": "r²SCAN", "program": "dft", "energy_above_hull_meV_per_atom": 116}, "notes_on_the_results": {"notes": ["By their coarse meshes of k-points, the list's energies can be several meV off.", "The crystal's relaxation moved far from the starting structure.", "This is the lowest state found from 22 collinear starts. The list's distances and energies, per Mn or Co atom, are from rougher runs with fewer k-points, on one structure close to the final one. With the two compared states relaxed and with the full k-points, the best other state lies 89 meV per Mn or Co atom higher. The list leaves out further states, from +191 up."]}}